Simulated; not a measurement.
{"formula": "C10H7N3O5Zn", "space_group": "Cc", "property": "refractive index and optical absorption", "method": {"name": "r²SCAN+rVV10 by independent particles, moved to HSE06's gap, without excitons, local fields, phonons or spin–orbit coupling", "program": "dft", "known_error": "In our tests on 54 crystals with direct gaps over 1.2 eV, it missed the refractive index measured below the gap by 3% on average, while Abbe numbers were about a quarter too high, and absorption near the edge was often only half the measured."}, "notes": ["Local fields, which are strong in a molecule or a molecular ion, would lower the index most along its bonds, and can halve the birefringence, though they hardly changed a carbonate's.", "Coordinates of k are in the reciprocal axes of the conventional cell.", "The remaining notes are on the crystal's structure and ground state.", "The gap in r²SCAN+rVV10 is typically 20 to 30% too narrow, by our tests."], "structure": {"cell": {"a": 11.214, "b": 10.023, "c": 9.801, "beta": 117.21}, "sites": [["Zn", "4a", 0.0009, 0.065, -0.005], ["C", "4a", 0.0129, 0.2589, 0.1872], ["C", "4a", 0.0419, 0.3797, 0.5621], ["C", "4a", 0.0759, 0.3362, 0.4498], ["C", "4a", 0.1489, 0.369, 0.853], ["C", "4a", 0.1707, 0.0563, 0.8377], ["C", "4a", 0.2708, 0.436, 0.7474], ["C", "4a", 0.3129, 0.0906, 0.8745], ["C", "4a", 0.345, 0.136, 0.7612], ["C", "4a", 0.4117, 0.0854, 0.0271], ["C", "4a", 0.4763, 0.1744, 0.7995], ["O", "4a", 0.0816, 0.0518, 0.7015], ["O", "4a", 0.13, 0.2621, 0.2047], ["O", "4a", 0.1521, 0.0387, 0.9553], ["O", "4a", 0.3988, 0.2975, 0.2885], ["O", "4a", 0.4186, 0.3069, 0.5806], ["N", "4a", 0.1467, 0.3922, 0.7143], ["N", "4a", 0.268, 0.3967, 0.9641], ["N", "4a", 0.3441, 0.4399, 0.896], ["H", "4a", 0.064, 0.33, 0.8644], ["H", "4a", 0.1778, 0.3077, 0.4778], ["H", "4a", 0.2673, 0.1412, 0.6437], ["H", "4a", 0.301, 0.4652, 0.6621], ["H", "4a", 0.3105, 0.2758, 0.2794], ["H", "4a", 0.3791, 0.3308, 0.1868], ["H", "4a", 0.3853, 0.0547, 0.1154]], "relaxed_in": "r²SCAN+rVV10", "starting_structure": "a measured one from the Crystallography Open Database"}, "values": {"refractive_index_at_long_wavelengths": 1.8, "electronic_permittivity": 3.24, "refractive_index_at_589_nm": 1.84, "refractive_index_at_589_nm_by_polarisation": {"along b": 1.6, "at 27° from a": 1.92, "at 54° from c": 1.99}, "birefringence_at_long_wavelengths": 0.358, "birefringence_at_589_nm": 0.396, "abbe_number": 25, "onset_of_direct_absorption_at_1_per_μm_eV": 4.68, "onset_above_band_gap_eV": 0.03, "onset_of_direct_absorption_at_10_per_μm_eV": 4.72, "direct_absorption_at_589_nm_per_μm": 0, "efficiency_of_an_ideal_solar_cell_0.5_μm_thick_by_direct_absorption_percent": 0.0}, "ground_state": {"method": "r²SCAN+rVV10", "program": "dft", "energy_above_hull_meV_per_atom": 206, "magnetic_order": "none"}, "notes_on_the_results": {"notes": ["Every transition is moved up by 0.98 eV, which makes the least direct gap 4.68 eV, as in HSE06. The band gap in HSE06 is 4.66 eV, and without phonons nothing is absorbed between the two.", "The transition across r²SCAN+rVV10's least direct gap, at a point near k = (0.37, 0, 0), is weak: its Kane energy 2|p|²/m is 0.36 eV, as a mean over polarisations. The first transition at that point whose mean Kane energy is 1 eV or more lies 0.71 eV higher. But absorption is strong just above that gap, so the transition across the least direct gap doesn't describe the edge.", "The polarisations' onsets lie close together: their spread, from where one reaches 1 per μm to where all do, is 0.05 eV.", "Up to 12 eV, the mean ε₂, smoothed, has peaks of 4.7 at 5.5 eV and 1.7 at 8.8 eV.", "The onsets share the error of HSE06's gap. In our tests on crystals other than halides to which it gave 4 to 6 eV, HSE06 missed 14 measured band gaps by 0.4 eV on average, nearly always too narrow, and 28 edges of absorption by as much, either way."]}, "run_times": {"this_property": ["HSE06 single point with band energies (52 atoms, 12 k-points, bands at 6 k-points): 71 s on 16 vCPUs (AMD EPYC).", "r²SCAN+rVV10 single point with independent-particle optics, 2 runs (52 atoms, 36 k-points): 37 s (1 k-point for the optics, 78 empty bands) and 6.5 min (122 empty bands) on 16 vCPUs (AMD EPYC).", "Together these used 2.2 vCPU-hours."]}}